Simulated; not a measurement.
{"formula": "NiGa2O4", "space_group": "P4_122", "property": "orbital make-up of the electronic states", "method": {"name": "r²SCAN+U (U = 2.4 eV on Ni), with Löwdin's projections of the states", "program": "our DFT code", "known_error": "In our tests on eleven compounds of Cr to Ni, VASP's U, which acts on other orbitals than our DFT code's, gave the d states 1 to 9 points more of the valence edge, in one made the lowest empty state another band's, and moved the d states' centre up by up to 0.4 eV and the anion's p down by up to 0.6 in the five where those were compared, while another choice of orbitals often changes a share by 10 to 60% of itself."}, "notes": ["Our DFT code projects the states on free atoms' orbitals, made orthogonal by Löwdin's method, and our own script averages over energy, so counts and shares are approximate.", "A shell's centre is the mean energy of the middle 80% of its filled states, over all its element's atoms, and its marks are the means around their 10% and 90% points. Its count includes its share of the bonds, so a formally empty shell has one too.", "What a shell has below the lowest energy that is counted, as in the 2s bands of N, O and F, is left out, so its count can be short.", "Energies are from the valence-band top, and states are counted down to −12 eV, or −17 for Ga 4s. A shell may have gaps between its marks, so its centre is a mean and needn't be a level. Weight in a distant band can pull a mark far out, and the centre too.", "The U lowers the filled states of the shell that it acts on and raises the empty ones, so these figures depend on its size.", "The shares of the highest filled and the lowest empty state are means over any states that are degenerate with them. Those within 0.3 eV can differ, since a flatter band nearby can outweigh that state.", "The remaining notes are on the crystal's structure and ground state.", "In our tests on oxides of divalent Mn or Ni, the gap in r²SCAN with a U was mostly too narrow, by up to 1.8 eV.", "r²SCAN+U can choose the wrong magnetic order, or give one to a crystal that really has none."], "caution": "Some of these results are doubtful; see the notes after them.", "values": {"filled_shells": {"Ni 3d": {"electrons_per_atom": 8.2, "centre_eV": -2.31, "lower_mark_eV": -5.1, "upper_mark_eV": -0.6}, "Ga 4s": {"electrons_per_atom": 0.5, "centre_eV": -6.34, "lower_mark_eV": -7.7, "upper_mark_eV": -3.6}, "Ga 4p": {"electrons_per_atom": 0.7, "centre_eV": -4.31, "lower_mark_eV": -6.3, "upper_mark_eV": -2.1}, "O 2p": {"electrons_per_atom": 5.0, "centre_eV": -3.18, "lower_mark_eV": -6.1, "upper_mark_eV": -0.9}}, "shares_within_0.3_eV_of_the_valence_band_top_percent": {"O 2p": 69, "Ni 3d": 28, "Ga 4p": 1, "the rest": 2}, "shares_within_0.3_eV_of_the_conduction_band_bottom_percent": {"Ga 4s": 44, "O 2p": 7, "Ga 4p": 3, "the rest": 46}, "shares_of_the_highest_filled_state_percent": {"O 2p": 73, "Ni 3d": 25, "the rest": 2}, "shares_of_the_lowest_empty_state_percent": {"Ga 4s": 47, "O 2p": 3, "the rest": 50}}, "structure": {"cell": {"a": 5.85, "c": 8.252}, "sites": [["Ni", "4a", 0, 0.2445, 0], ["Ga", "4b", 0.5, 0.242, 0], ["Ga", "4c", 0.2536, 0.2536, 0.375], ["O", "8d", 0.0104, 0.2589, 0.7503], ["O", "8d", 0.259, 0.4862, 0.9901]], "relaxed_in": "r²SCAN+U (U = 2.4 eV on Ni)", "starting_structure": "a calculated one from the Open Quantum Materials Database"}, "ground_state": {"method": "r²SCAN+U", "program": "our DFT code", "energy_above_hull_meV_per_atom": 0, "magnetic_order": "antiferromagnetic"}, "notes_on_the_results": {"notes": ["The rest of the states lies in shells that aren't named, such as most elements' outer s, or in no orbital, as between the atoms. At the conduction-band bottom it is so large that the named shells are a poor description. Most metals' empty p shells aren't projected on, so their neighbours' counts and shares take in part of that weight."]}, "run_times": {"this_property": ["Our DFT code, r²SCAN+U single point with density of states (56 atoms, 3×3×3 k-mesh, 7×7×7 k-mesh for the density of states, spin-polarised): 4.1 min on 16 vCPUs (AMD EPYC)."]}}